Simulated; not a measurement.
{"formula": "CrNiAs", "space_group": "Pnma", "property": "magnetocrystalline anisotropy and orbital moments", "method": {"name": "r²SCAN with spin–orbit coupling, in the projected form, by second variation, summed by tetrahedra, without the spins' canting", "program": "dft", "known_error": "On 20 ferromagnetic metals in our tests, given their measured structures and orders, it had the measured easy direction for 16 and the anisotropy constant within a factor of two for 10, but another order can reverse its sign. r²SCAN has no unique form for spins that can tilt. On 60 random magnets with small cells, in the DFT code but with smearing, older PAW data and coarser k-meshes, the spin–orbit part in its multicollinear form, which we trust less, differed from the projected form's by a median of 21%, and had the other sign for 6."}, "notes": ["The anisotropy field is 2K/M, the magnetic hardness is √(K/μ₀M²), and the bound on the energy product is for a coercivity as large as that field.", "The anisotropy is for 0 K, and includes the dipolar energy. We haven't tested the orbital moments against measurements.", "The remaining notes are on the crystal's structure and ground state.", "r²SCAN can give a metal moments that are too large, or that the real one lacks, and can choose the wrong order.", "r²SCAN's large moments on Cr made several metals' volumes over 5% too large in our tests."], "values": {"anisotropy_constant_MJ_per_m3": 0.14, "anisotropy_energy_meV_per_magnetic_atom": 0.036, "easy_axis": "b", "hard_axis": "c", "direction_is_clear_of_the_k_point_error": true, "anisotropy_field_T": 0.4, "magnetic_hardness_parameter": 0.48, "bound_on_the_energy_product_kJ_per_m3": 155, "spin_magnetisation_T": 0.89, "orbital_moments_μB": {"spins along b": {"Cr": -0.009, "Ni": 0.011, "As": 0.004}, "spins along a": {"Cr": -0.007, "Ni": 0.011, "As": 0.003}}}, "measured": ["Measured on CrNiAs (P-62m): net moment 0.37 μB/atom (at 4.2 K, from magnetisation, by an Arrott plot, on a polycrystal).", "Measured on CrNiAs (P-62m): saturation moment per atom 0.3713 μB (powder, 4.2 K, SQUID magnetometry)."], "structure": {"cell": {"a": 6.221, "b": 3.663, "c": 7.056}, "sites": [["Cr", "4c", 0.0341, 0.25, 0.1744], ["Ni", "4c", 0.1355, 0.25, 0.5618], ["As", "4c", 0.2558, 0.25, 0.8731]], "relaxed_in": "r²SCAN", "starting_structure": "a calculated one from the Open Quantum Materials Database"}, "ground_state": {"method": "r²SCAN", "program": "dft", "energy_above_hull_meV_per_atom": 0, "magnetic_order": "ferromagnetic"}, "notes_on_the_results": {"notes": ["Spin–orbit coupling is added to the collinear state by second variation. In r²SCAN the spin moments within atomic spheres are Cr 3.13, Ni −0.15, As −0.13 μB.", "The easiest direction is b. Spins along a cost 0.0356 meV per magnetic atom more, and along c, the hardest, 0.1573. The barrier between the first two is K = 0.142 MJ/m³, to within about 0.012 from the k-points and how they are summed.", "In meV per magnetic atom, the energy along a less that along b is made of +0.0289 from spin–orbit coupling in second variation with smearing, +0.0031 from removing the smearing and +0.0036 from the dipolar fields between the atoms (without a sample's shape). Half the change in each element's spin–orbit energy is Cr +0.0083, Ni +0.0002, As +0.0197. That splits what two elements cause together equally between them, and would add up to the first part if second order were exact.", "Orbital moments are means over a site's atoms, projected on orthogonalised (Löwdin) atomic orbitals, in second variation, and positive where parallel to the atom's spin.", "The dipolar part is summed over the spin density of the run without spin–orbit coupling. It leaves out each atom's field on itself, taking an atom to be all the points that lie nearest to it. With touching spheres as the atoms, it would be +0.0024 meV per magnetic atom, in place of +0.0036.", "In its projected form, r²SCAN sees the spin density only along the direction that is being tested, so a tilt of the spins away from that direction has no exchange field. Symmetry lets the spins cant when they lie along some of these directions. The projected form leaves out the energy of that canting, which can exceed the whole anisotropy, and reverse its sign.", "The finest k-mesh has 2,000 points. The directions' energies are summed on it by tetrahedra, which have no smearing but converge more slowly with the k-mesh. The density, the spin and orbital moments and the elements' shares have a Gaussian smearing of 0.1 eV. The PAW data and the cutoff, of 528 eV, are the defaults of the DFT code."]}, "run_times": {"this_property": ["r²SCAN single point (12 atoms, 250 k-points, spin-polarised): 38 s on 8 vCPUs (Intel Xeon).", "NumPy and SciPy, dipolar sum over the spin density: 8 s on 8 vCPUs (Intel Xeon).", "r²SCAN single point with force-theorem magnetic anisotropy, continued from the converged state (12 atoms, 250 k-points, 2,000-point k-mesh for the non-self-consistent bands, spin-polarised): 6.4 min on 8 vCPUs (Intel Xeon).", "Together these used 57 vCPU-minutes."]}}